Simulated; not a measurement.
{"formula": "BaNb2O3(PO4)2", "space_group": "R-3m", "property": "orbital make-up of the electronic states", "method": {"name": "r²SCAN, with Löwdin's projections of the states", "program": "our DFT code", "known_error": "In our tests on 61 crystals, our DFT code and VASP agreed within 0.05 eV on a centre and 1 point on a share nine times in ten, but another choice of orbitals often changes a share by 10 to 60% of itself, and typically moves a centre by 0.1 eV, or by 0.3 for an early metal's d and 0.7 for a metal's p."}, "notes": ["Our DFT code projects the states on free atoms' orbitals, made orthogonal by Löwdin's method, and our own script averages over energy, so counts and shares are approximate.", "A shell's centre is the mean energy of the middle 80% of its filled states, over all its element's atoms, and its marks are the means around their 10% and 90% points. Its count includes its share of the bonds, so a formally empty shell has one too.", "What a shell has below the lowest energy that is counted, as in the 2s bands of N, O and F, is left out, so its count can be short.", "Energies are from the valence-band top, and states are counted down to −12 eV, or −17 for Ba 5p. A shell may have gaps between its marks, so its centre is a mean and needn't be a level. Weight in a distant band can pull a mark far out, and the centre too.", "The shares of the highest filled and the lowest empty state are means over any states that are degenerate with them. Those within 0.3 eV can differ, since a flatter band nearby can outweigh that state.", "The rest of the states lies in shells that aren't named, such as most elements' outer s, or in no orbital, as between the atoms. Most metals' empty p shells aren't projected on, so their neighbours' counts and shares take in part of that weight.", "The empty d shell of Ba is projected on for the shares, and not for the counts.", "The d shell of Ba is wide enough to take in part of the neighbours' states, so its weight in the filled states can be too high.", "These states are calculated without spin–orbit coupling, which would split Ba 5p.", "The remaining notes are on the crystal's structure and ground state.", "The gap in r²SCAN is typically 20 to 30% too narrow, by our tests."], "structure": {"cell": {"a": 5.296, "c": 29.096}, "sites": [["Ba", "3a", 0, 0, 0], ["Nb", "6c", 0, 0, 0.129], ["P", "6c", 0, 0, 0.3994], ["O", "6c", 0, 0, 0.3477], ["O", "9d", 0.5, 0, 0.5], ["O", "18h", 0.1585, 0.8415, 0.582]], "relaxed_in": "r²SCAN", "starting_structure": "a calculated one, made by putting other elements into a structure from the Materials Project or the Crystallography Open Database and relaxing it with the learned potential PET-OMat"}, "values": {"filled_shells": {"Ba 5p": {"electrons_per_atom": 6.0, "centre_eV": -10.42, "lower_mark_eV": -10.6, "upper_mark_eV": -9.9}, "Nb 4d": {"electrons_per_atom": 2.5, "centre_eV": -4.17, "lower_mark_eV": -7.0, "upper_mark_eV": -2.1}, "P 3p": {"electrons_per_atom": 1.0, "centre_eV": -4.99, "lower_mark_eV": -6.5, "upper_mark_eV": -2.2}, "O 2p": {"electrons_per_atom": 5.0, "centre_eV": -2.68, "lower_mark_eV": -6.2, "upper_mark_eV": -0.5}}, "shares_within_0.3_eV_of_the_valence_band_top_percent": {"O 2p": 97, "Ba 5d": 1, "the rest": 1}, "shares_within_0.3_eV_of_the_conduction_band_bottom_percent": {"Nb 4d": 86, "O 2p": 8, "P 3p": 2, "the rest": 3}, "shares_of_the_highest_filled_state_percent": {"O 2p": 98, "the rest": 1}, "shares_of_the_lowest_empty_state_percent": {"Nb 4d": 87, "O 2p": 5, "P 3p": 3, "the rest": 5}}, "ground_state": {"method": "r²SCAN", "program": "our DFT code", "energy_above_hull_meV_per_atom": 4, "magnetic_order": "none"}, "notes_on_the_results": {"notes": ["The highest energy at which Ba 5p holds most of the states is −10.32 eV, and the next band begins 1.85 eV above that."]}, "run_times": {"this_property": ["Our DFT code, r²SCAN single point with density of states, 2 runs (16 atoms, 6×6×6 k-mesh, 12×12×12 k-mesh for the density of states): 20 to 21 s each on 16 vCPUs (AMD EPYC).", "Of these, the runs added for the analysis of the shells (methods run: r²SCAN) used 5.3 vCPU-minutes.", "Of these, the runs added for the analysis of the band edges (methods run: r²SCAN) used 5.6 vCPU-minutes.", "A calculation may also rest on runs that weren't added for it."]}}